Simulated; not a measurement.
{"formula": "CsBa2SnS4Cl", "space_group": "P2_1/c", "property": "the gap and the moments in a hybrid functional", "method": {"name": "a hybrid functional, starting from the crystal as relaxed in r²SCAN+rVV10", "program": "dft", "settings": {"hybrid": "r2SCANh"}, "run_in": "r²SCANh", "as_run": ["The DFT code calculated the crystal as relaxed in r²SCAN+rVV10, with no atom moved, in r²SCANh, which has 10% exact exchange at every range, with the rest of exchange and correlation from r²SCAN."], "in_general": "Bands and any moments are made self-consistent in the hybrid from the ground state's magnetic order, with atoms held and without spin–orbit coupling. The less a crystal screens, the more exact exchange it needs. In our tests against 125 nonmagnetic solids' measured gaps, HSE06 was mostly nearer where PBE0 gave under 5 eV, which averaged 0.5 too wide. PBE0 was nearer above. Beyond 6.5 eV both fell short. The DFT code gives the levels and the moments, and our own scripts find the band edges among them."}, "notes": ["The DFT code calculated the crystal as relaxed in r²SCAN+rVV10, with no atom moved, in r²SCANh, which has 10% exact exchange at every range, with the rest of exchange and correlation from r²SCAN."], "values": {"band_gap_by_r²SCANh_in_eV": 3.79}, "structure": {"cell": {"a": 9.986, "b": 8.824, "c": 12.534, "beta": 90.74}, "sites": [["Cs", "4e", 0.0214, 0.0844, 0.328], ["Ba", "4e", 0.2473, 0.6032, 0.4769], ["Ba", "4e", 0.4798, 0.0936, 0.3219], ["Sn", "4e", 0.2576, 0.1883, 0.5995], ["S", "4e", 0.06, 0.1746, 0.0582], ["S", "4e", 0.2809, 0.1279, 0.7852], ["S", "4e", 0.2828, 0.5387, 0.9991], ["S", "4e", 0.4466, 0.1585, 0.0619], ["Cl", "4e", 0.2832, 0.6713, 0.7262]], "relaxed_in": "r²SCAN+rVV10", "starting_structure": "a measured one from the Crystallography Open Database"}, "notes_on_the_results": {"notes": ["Band gap (r²SCANh): 3.79 eV, indirect, from Γ to a point near k = (0.01, 0.44, 0.07). The least direct gap is 3.80 eV, at Γ. r²SCAN+rVV10's own gap is 3.14 eV, and its least direct gap is 3.15 eV. Here k is in the reciprocal axes of the conventional cell."]}, "run_times": {"this_calculation": ["r²SCANh single point with band energies (36 atoms, 4 k-points, bands at 7 k-points): 70 s on 32 vCPUs (AMD EPYC)."]}}